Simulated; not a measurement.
{"material": "amorphous SiO₂/largely crystalline HfO₂ with an oxide layer of 75% Mg and 25% Ba", "family": "dipole layers between amorphous silica and largely crystalline hafnia", "design": {"dopant": "Mg", "codopant": "Ba", "share": 25}, "added_cations_1e14_per_cm2": {"Ba": 1.81, "Mg": 5.44}, "method": "Learned potentials made this structure. NEP89 quenched the two films, and PET-MAD relaxed them, and then, with every mass set to 25 u, melted the middle of the stack at 5000 K, held it at 3200 K for 4.5 ps, cooled it to 1400 K in 9 ps and then to 100 K, and relaxed it. r²SCAN at 500 eV (PAW, Γ point, dipole correction) then relaxed it for up to 12 steps, towards 0.12 eV/Å. Atoms tagged 0 stayed where the potentials put them, and those tagged 2 moved as one body. The undoped stacks' and crystalline oxides' values were calculated beforehand in the DFT code, with the same PAW files. A threshold shift is the vacuum step of a blank, which is the same stack with a layer of HfO₂, less this stack's.", "check_against_measurements": "This method missed its check: for six elements, differences between mean shifts were 0.32 V off, where 0.25 was allowed and predicting no change gives 0.44. That supports a large change's direction, and not its size. The other quantities are unchecked. No measured shift was compared for Ba.", "limits": "There is no silicon channel, gate metal or fixed charge, and the layer was put at the interface by hand. The potentials have no explicit long-range electrostatics. PET-MAD's energies favour large dipoles more than r²SCAN's do, so it probably exaggerates differences between layers. The slab's free faces can set its gap. The melt's height is fixed by an assumed volume for each oxide, which the added thickness mostly repeats.", "note": "This is one small glass. Its step scatters from glass to glass by 0.6 to 1.2 V, depending on the layer, so only the mean of many is a prediction. A state's shares are as the DFT code divides it among the atoms, and another division would give other shares.", "zero_of_the_shifts": "The blank only adds HfO₂ to HfO₂, which should shift nothing, yet its vacuum step lies 0.26 ± 0.05 V from that of the stack with no layer, for an unknown cause. So the zero of these shifts is unsure by about that much, and those from the blank were mostly more negative than the measured ones.", "threshold_shift_of_all_cells_V": {"mean": -0.705, "standard_error": 0.079, "cells": 128, "mean_from_the_stack_with_no_layer": -0.441}, "r2SCAN": {"vacuum_step_hafnia_less_silica_eV": -2.185, "slab_gap_eV": 3.319, "highest_filled_state_shares": {"Si": 0.04, "O": 0.95, "Hf": 0.0, "Mg": 0.01, "Ba": 0.0}, "lowest_empty_state_shares": {"Si": 0.0, "O": 0.39, "Hf": 0.61, "Mg": 0.0, "Ba": 0.0}, "threshold_shift_V": 0.164, "largest_force_left_eV_per_angstrom": 0.059, "dopants": {"Ba": {"effective_coordination_number": 5.7, "oxygen_bond_angstrom": 2.804, "share_of_its_oxygens_on_Si": 0.69, "share_of_its_oxygens_on_Hf": 0.38}, "Mg": {"effective_coordination_number": 4.07, "oxygen_bond_angstrom": 1.986, "share_of_its_oxygens_on_Si": 0.65, "share_of_its_oxygens_on_Hf": 0.45}}, "Si_O_Si_bridges": 40, "oxygens_on_one_Si": 16, "O_O_bonds": 0}, "structure_from_the_learned_potentials": {"cell_angstrom": [10.5, 10.5, 28.0], "elements": "Si O O Si O O Si O O O O O O O O O O O Si Si O Si O O O O Si Si O O Si O O Si Si O Si O Si Si O O O O Si Si O O O O O O O Si Si O O O Si Si Si O O Si O O O Si O O O Si O Hf Hf O Hf O O O Hf O O Hf O O O O O O Hf Hf Hf O O O O Hf O Hf Hf O O Hf Hf O O Hf O Hf Hf O Hf O Hf O Hf O O O O O Hf O O Hf O O O Hf O O O O O O O O O O O Hf O Hf Mg Mg O O O O Mg Ba O O O Mg Mg Ba O Mg", "tags": "1101100101110010011011110110010001000101000001111001001000110110100010101112221221122122211212112222111212211222211211112211221211212112212211121111111111111111", "positions_angstrom": [[5.238, 9.926, 10.79], [3.8, 6.723, 9.545], [6.627, 9.704, 5.205], [0.694, 1.125, 10.732], [9.147, 4.082, 12.36], [6.718, 4.893, 7.399], [4.509, 2.993, 8.112], [5.857, 2.888, 8.969], [7.6, 8.615, 7.497], [7.193, 1.101, 16.257], [5.319, 5.841, 11.496], [6.588, 9.912, 9.83], [5.556, 5.339, 5.062], [1.045, 4.351, 5.723], [4.006, 9.892, 9.701], [8.348, 3.036, 8.062], [1.243, 9.675, 5.336], [7.438, 4.576, 10.015], [1.558, 5.435, 14.016], [0.204, 8.68, 6.113], [5.052, 8.397, 11.427], [10.5, 0.018, 13.553], [5.615, 3.36, 15.616], [0.668, 8.044, 10.431], [4.457, 6.346, 7.182], [0.84, 0.527, 12.216], [5.146, 7.047, 10.447], [7.862, 9.688, 6.282], [9.864, 2.401, 6.026], [0.267, 4.698, 10.249], [4.021, 10.445, 8.222], [7.293, 3.114, 5.614], [2.915, 6.08, 5.089], [0.552, 3.234, 9.657], [3.371, 5.82, 8.244], [4.822, 3.277, 6.533], [7.117, 3.914, 8.643], [0.677, 10.498, 9.61], [1.555, 5.878, 5.978], [10.04, 5.236, 11.662], [3.652, 4.265, 8.662], [3.831, 10.454, 5.101], [1.917, 5.953, 7.56], [3.85, 1.557, 8.311], [6.113, 4.17, 6.06], [5.721, 1.767, 15.933], [6.501, 7.366, 9.548], [0.768, 5.72, 12.617], [9.289, 9.567, 13.09], [1.891, 1.73, 5.954], [5.171, 9.845, 7.24], [1.813, 2.368, 10.468], [8.015, 0.734, 6.771], [0.844, 2.901, 6.459], [1.337, 8.376, 15.534], [9.223, 9.119, 5.604], [2.683, 10.059, 7.386], [0.941, 3.118, 8.072], [0.103, 8.997, 9.321], [7.388, 8.678, 9.119], [2.395, 0.167, 5.9], [2.433, 7.47, 18.725], [8.969, 6.449, 11.564], [8.362, 2.306, 6.592], [5.168, 0.65, 11.776], [4.749, 7.971, 5.183], [0.517, 7.113, 5.721], [4.431, 6.442, 5.567], [8.925, 8.866, 9.707], [0.293, 8.938, 7.72], [9.981, 2.14, 10.268], [5.069, 9.499, 5.641], [10.406, 2.045, 17.106], [6.273, 1.878, 18.94], [8.816, 0.666, 17.648], [3.737, 9.055, 21.119], [4.854, 7.307, 21.407], [6.22, 0.304, 22.88], [2.471, 2.497, 16.859], [3.736, 5.56, 21.119], [4.852, 0.306, 21.405], [1.35, 6.891, 14.868], [7.988, 5.262, 17.848], [7.518, 9.049, 22.508], [3.737, 2.058, 21.117], [7.624, 7.414, 18.97], [8.988, 5.553, 21.119], [6.264, 2.05, 20.921], [8.662, 0.3, 22.93], [5.093, 7.291, 19.183], [9.033, 7.257, 17.465], [2.269, 9.054, 22.512], [1.417, 5.654, 18.746], [3.413, 3.808, 22.931], [4.961, 7.052, 15.154], [5.32, 3.819, 19.198], [8.662, 3.798, 22.929], [4.852, 3.808, 21.405], [8.667, 7.302, 22.936], [7.514, 2.049, 22.506], [1.212, 9.01, 18.775], [0.306, 8.485, 16.86], [2.549, 3.778, 19.031], [2.267, 2.056, 22.507], [6.877, 5.178, 15.518], [0.971, 3.806, 22.881], [8.989, 9.049, 21.118], [4.124, 7.262, 16.926], [7.582, 0.301, 19.165], [10.106, 7.301, 21.411], [10.102, 3.801, 21.406], [1.018, 9.044, 20.928], [7.517, 5.55, 22.508], [10.486, 3.767, 19.199], [6.463, 9.098, 18.796], [3.418, 7.308, 22.938], [1.353, 2.041, 18.663], [10.372, 7.362, 19.264], [6.562, 5.24, 13.641], [5.399, 5.482, 17.164], [6.265, 9.048, 20.924], [6.225, 7.302, 22.881], [3.89, 3.831, 17.487], [4.8, 0.674, 15.223], [6.221, 3.804, 22.879], [2.266, 5.556, 22.511], [8.042, 2.578, 18.245], [1.014, 2.05, 20.923], [7.942, 6.906, 15.826], [9.375, 3.912, 17.408], [6.265, 5.551, 20.923], [5.111, 0.211, 19.358], [1.015, 5.55, 20.925], [0.001, 5.646, 17.308], [4.926, 1.863, 17.437], [3.413, 0.307, 22.93], [8.986, 2.049, 21.115], [2.778, 8.719, 16.229], [0.975, 7.301, 22.886], [0.971, 0.306, 22.881], [8.233, 9.241, 17.298], [6.39, 5.746, 18.913], [2.301, 0.202, 18.358], [10.103, 0.3, 21.406], [1.134, 2.355, 15.484], [4.75, 6.087, 13.425], [10.326, 0.305, 19.123], [2.848, 5.534, 17.167], [0.816, 4.121, 14.7], [1.001, 9.606, 14.517], [3.813, 0.011, 16.955], [4.242, 2.95, 11.664], [3.1, 5.119, 13.698], [8.501, 3.938, 15.555], [5.24, 9.007, 17.204], [9.65, 8.213, 11.654], [7.368, 5.251, 11.789], [6.734, 9.169, 14.813], [10.25, 1.427, 14.359], [9.554, 3.327, 14.019]]}, "structure_after_r2SCAN": {"cell_angstrom": [10.5, 10.5, 28.0], "elements": "Si O O Si O O Si O O O O O O O O O O O Si Si O Si O O O O Si Si O O Si O O Si Si O Si O Si Si O O O O Si Si O O O O O O O Si Si O O O Si Si Si O O Si O O O Si O O O Si O Hf Hf O Hf O O O Hf O O Hf O O O O O O Hf Hf Hf O O O O Hf O Hf Hf O O Hf Hf O O Hf O Hf Hf O Hf O Hf O Hf O O O O O Hf O O Hf O O O Hf O O O O O O O O O O O Hf O Hf Mg Mg O O O O Mg Ba O O O Mg Mg Ba O Mg", "tags": "1101100101110010011011110110010001000101000001111001001000110110100010101112221221122122211212112222111212211222211211112211221211212112212211121111111111111111", "positions_angstrom": [[5.283, 9.891, 10.778], [3.841, 6.682, 9.567], [6.627, 9.704, 5.205], [0.81, 1.016, 10.7], [9.303, 3.847, 12.341], [6.718, 4.893, 7.399], [4.509, 2.993, 8.112], [5.852, 2.902, 8.982], [7.6, 8.615, 7.497], [7.555, 0.734, 16.141], [5.445, 5.811, 11.488], [6.642, 9.876, 9.832], [5.556, 5.339, 5.062], [1.045, 4.351, 5.723], [4.04, 9.891, 9.701], [8.348, 3.036, 8.062], [1.243, 9.675, 5.336], [7.492, 4.564, 9.998], [1.815, 5.096, 13.926], [0.204, 8.68, 6.113], [5.107, 8.366, 11.405], [10.777, -0.287, 13.474], [5.95, 2.977, 15.517], [0.736, 7.879, 10.341], [4.457, 6.346, 7.182], [1.03, 0.386, 12.164], [5.204, 7.011, 10.444], [7.862, 9.688, 6.282], [9.864, 2.401, 6.026], [0.316, 4.595, 10.233], [4.021, 10.445, 8.222], [7.293, 3.114, 5.614], [2.915, 6.08, 5.089], [0.602, 3.134, 9.653], [3.371, 5.82, 8.244], [4.822, 3.277, 6.533], [7.117, 3.914, 8.643], [0.766, 10.372, 9.615], [1.555, 5.878, 5.978], [10.167, 5.04, 11.696], [3.652, 4.265, 8.662], [3.831, 10.454, 5.101], [1.917, 5.953, 7.56], [3.85, 1.557, 8.311], [6.113, 4.17, 6.06], [6.084, 1.37, 15.781], [6.549, 7.325, 9.533], [0.963, 5.447, 12.589], [9.526, 9.31, 13.048], [1.891, 1.73, 5.954], [5.171, 9.845, 7.24], [1.887, 2.284, 10.431], [8.015, 0.734, 6.771], [0.844, 2.901, 6.459], [1.701, 8.063, 15.37], [9.223, 9.119, 5.604], [2.683, 10.059, 7.386], [0.941, 3.118, 8.072], [0.145, 8.899, 9.308], [7.428, 8.642, 9.116], [2.395, 0.167, 5.9], [2.866, 7.092, 18.499], [9.104, 6.264, 11.705], [8.362, 2.306, 6.592], [5.239, 0.606, 11.773], [4.749, 7.971, 5.183], [0.517, 7.113, 5.721], [4.431, 6.442, 5.567], [8.971, 8.764, 9.718], [0.293, 8.938, 7.72], [10.062, 2.006, 10.266], [5.069, 9.499, 5.641], [10.856, 1.672, 16.947], [6.735, 1.497, 18.711], [9.264, 0.275, 17.442], [4.221, 8.67, 20.896], [5.338, 6.922, 21.185], [6.704, -0.081, 22.657], [2.899, 2.126, 16.638], [4.22, 5.175, 20.897], [5.336, -0.079, 21.182], [1.73, 6.557, 14.77], [8.424, 4.859, 17.68], [8.002, 8.664, 22.286], [4.221, 1.673, 20.895], [8.052, 7.026, 18.761], [9.472, 5.168, 20.897], [6.748, 1.665, 20.699], [9.146, -0.085, 22.708], [5.527, 6.912, 18.985], [9.432, 6.88, 17.253], [2.753, 8.669, 22.29], [1.825, 5.26, 18.526], [3.897, 3.422, 22.709], [5.165, 6.842, 15.004], [5.789, 3.444, 18.964], [9.146, 3.413, 22.707], [5.336, 3.423, 21.183], [9.151, 6.916, 22.714], [7.998, 1.664, 22.283], [1.648, 8.646, 18.546], [0.65, 8.166, 16.669], [3.017, 3.375, 18.835], [2.751, 1.671, 22.285], [7.249, 4.763, 15.364], [1.455, 3.421, 22.659], [9.473, 8.664, 20.896], [4.471, 6.931, 16.826], [8.046, -0.078, 18.959], [10.59, 6.916, 21.188], [10.586, 3.416, 21.184], [1.502, 8.66, 20.706], [8.001, 5.165, 22.286], [10.95, 3.424, 18.982], [6.922, 8.73, 18.573], [3.902, 6.923, 22.716], [1.818, 1.674, 18.466], [10.825, 6.977, 19.047], [6.687, 4.875, 13.555], [5.807, 5.161, 16.94], [6.749, 8.662, 20.702], [6.709, 6.916, 22.659], [4.33, 3.453, 17.264], [5.18, 0.283, 15.055], [6.705, 3.419, 22.657], [2.75, 5.171, 22.289], [8.52, 2.188, 18.059], [1.498, 1.665, 20.701], [8.31, 6.491, 15.641], [9.809, 3.53, 17.194], [6.749, 5.166, 20.701], [5.589, -0.173, 19.152], [1.499, 5.165, 20.703], [0.414, 5.28, 17.086], [5.297, 1.452, 17.283], [3.897, -0.078, 22.707], [9.47, 1.664, 20.893], [3.099, 8.434, 16.133], [1.459, 6.916, 22.664], [1.455, -0.079, 22.658], [8.613, 8.858, 17.085], [6.814, 5.367, 18.695], [2.755, -0.156, 18.219], [10.587, -0.085, 21.184], [1.523, 1.995, 15.312], [4.915, 5.815, 13.392], [10.768, -0.104, 18.918], [3.253, 5.14, 16.98], [1.088, 3.765, 14.597], [1.345, 9.259, 14.32], [4.22, -0.354, 16.793], [4.388, 2.919, 11.54], [3.332, 4.718, 13.551], [8.825, 3.516, 15.4], [5.634, 8.646, 17.034], [9.769, 8.012, 11.585], [7.487, 5.105, 11.774], [7.007, 8.787, 14.613], [10.519, 1.061, 14.358], [9.848, 2.922, 13.869]]}, "run_times": ["melt and quench of 2 cells with the learned potential PET-MAD, 64 runs (160 atoms): 1,922 to 4,741 s each on 4 vCPUs (AMD EPYC, Intel Xeon).", "r²SCAN relaxation, 128 runs (160 atoms): 96 to 1,049 s each on 16 vCPUs (AMD EPYC, Intel Xeon).", "HSE06 single point, 4 runs (160 atoms): 416 to 700 s each on 16 vCPUs (AMD EPYC, Intel Xeon)."]}